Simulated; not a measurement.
{"formula": "Y4PNS2", "space_group": "P2/m", "property": "Bader charges", "method": {"name": "r²SCAN, with Bader's analysis of the density", "program": "our DFT code", "known_error": "In our tests on over 100 crystals, our DFT code's and VASP's mean charges of an element differed by 0.01 e in the median, and by about 0.3 e at most, in perchlorates, where our DFT code's match a calculation with all the electrons."}, "notes": ["Sites are numbered by element in the order of the structure's list, and are given only where an element's atoms differ by 0.05 e or more.", "A Bader charge is not an oxidation state: in a salt it's usually smaller, and in an alloy it also counts how the atoms share the space.", "Our own script averages the atoms' charges, and gives any maximum of the density on a bond between two like atoms of a non-metal or metalloid to those atoms.", "Electrons between the atoms, as in an electride, count as an atom's unless the density has a maximum there."], "structure": {"cell": {"a": 6.621, "b": 3.8, "c": 6.721, "beta": 109.02}, "sites": [["Y", "2m", 0.278, 0, 0.7823], ["Y", "2n", 0.2639, 0.5, 0.2275], ["P", "1a", 0, 0, 0], ["N", "1e", 0.5, 0.5, 0], ["S", "1f", 0, 0.5, 0.5], ["S", "1g", 0.5, 0, 0.5]], "relaxed_in": "r²SCAN", "starting_structure": "a calculated one from the Alexandria database"}, "values": {"mean_charges_e": {"Y": 1.81, "P": -2.04, "N": -2.05, "S": -1.56}, "charges_of_unlike_sites_e": {"Y1": 1.83, "Y2": 1.78, "S1": -1.52, "S2": -1.61}, "mean_basin_volumes_Å3": {"Y": 14.8, "P": 27.9, "N": 18.8, "S": 27.1}}, "ground_state": {"method": "r²SCAN", "program": "our DFT code", "energy_above_hull_meV_per_atom": 80, "magnetic_order": "none"}, "run_times": {"this_property": ["Our DFT code, r²SCAN single point with Bader charges (8 atoms, 560 k-points): 13 s on 16 vCPUs (Intel Xeon)."]}}